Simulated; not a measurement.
{"formula": "MoNiIr2", "space_group": "Pmmn", "property": "relaxed structure and formation energy", "method": {"name": "r²SCAN", "program": "dft", "known_error": "On alloys and other crystals with few anions or none in our tests, it missed measured formation enthalpies by 0.05 eV per atom and volumes by 1.5% on average. Its competing phases and elements may have used any of our builds. Put on one zero, their energies agreed within 0.13 meV per atom in nine of ten, but about one magnetic run in fifty ended in another state."}, "notes": ["A learned potential took the relaxation's first steps, and DFT finished it. No distortion of lower symmetry was looked for, except any that an order of spins or orbitals brings, so the crystal may be unstable against one.", "The values with spin–orbit coupling rest on a further run, with no atom moved. All the others leave it out.", "The hull is built from a list of measured and predicted phases of these elements, in the same method. Most of those were relaxed by a learned potential and then loosely by DFT, which in a few left the potential's cell as it was.", "In our tests the cohesive energies of 22 transition metals missed by 0.4 eV per atom on average, and a compound carries its elements' errors in proportion.", "The states at the Fermi level are averaged over about 0.1 eV.", "The formation energy is relative to bcc Mo, ferromagnetic fcc Ni and fcc Ir.", "Our list of phases has no other structure of this formula, so none was compared."], "structure": {"origin_choice": 2, "cell": {"a": 4.278, "b": 5.43, "c": 4.678}, "sites": [["Mo", "2a", 0.25, 0.25, 0.1613], ["Ni", "2b", 0.25, 0.75, 0.1643], ["Ir", "4e", 0.25, 0.0048, 0.6777]], "relaxed_in": "r²SCAN", "before_relaxation": {"source": "a calculated one from the Alexandria database", "space_group": "Pmmn", "origin_choice": 2, "cell": {"a": 4.315, "b": 5.472, "c": 4.723}, "sites": [["Mo", "2a", 0.25, 0.25, 0.1614], ["Ni", "2b", 0.25, 0.75, 0.1644], ["Ir", "4e", 0.25, 0.0044, 0.6774]]}}, "values": {"formation_energy_eV_per_atom": -0.275, "energy_above_hull_meV_per_atom": 0, "cohesive_energy_eV_per_atom": 6.41, "band_gap_eV": 0.0, "states_at_fermi_level_per_eV_per_atom": 0.67, "unenhanced_sommerfeld_coefficient_mJ_per_K2_per_mol_of_atoms": 1.57, "density_g_per_cm3": 16.48, "volume_Å3_per_atom": 13.58, "magnetic_order": "none", "formation_energy_with_spin_orbit_eV_per_atom": -0.278, "band_gap_with_spin_orbit_eV": 0.0, "states_at_fermi_level_with_spin_orbit_per_eV_per_atom": 0.63, "dimensions_of_bonding": 3, "is_polar": false, "nearest_neighbours_Å": {"Mo–Ir": 2.63, "Ni–Ir": 2.63}, "neighbours": {"Mo": "8 Ir (2 at 2.63, 4 at 2.66 and 2 at 2.76 Å) and 4 Ni (2 at 2.63 and 2 at 2.71 Å) [anticuboctahedron]", "Ni": "8 Ir (4 at 2.63, 2 at 2.66 and 2 at 2.77 Å) and 4 Mo (2 at 2.63 and 2 at 2.71 Å) [anticuboctahedron]", "Ir": "4 Mo (1 at 2.63, 2 at 2.66 and 1 at 2.76 Å), 4 Ni (2 at 2.63, 1 at 2.66 and 1 at 2.77 Å) and 4 Ir (1 at 2.66, 2 at 2.71 and 1 at 2.77 Å) [anticuboctahedron]"}, "shortest_distances_of_other_pairs_Å": {"Mo–Mo": 3.77, "Ni–Ni": 3.78}, "lowest_mixture_of_other_formulas": [{"formula": "MoIr2", "space_group": "Pnma", "share_of_atoms": 0.75, "formation_energy_eV_per_atom": -0.361, "structure_is_from": "Alexandria"}, {"formula": "Ni", "share_of_atoms": 0.25}], "energy_above_that_mixture_meV_per_atom": -4}, "notes_on_the_results": {"notes": ["No lower state came from starting with parallel or opposed spins."]}, "run_times": {"relaxation_and_ground_state": ["The learned potential PET-OMat, first guess at the structure, which DFT may not use (8 atoms): 14 s on 4 vCPUs (Intel Xeon).", "r²SCAN single point, 9 runs (8 atoms): from 10 s (300 k-points, light settings) to 21 s (864 k-points) on 4 vCPUs (AMD EPYC), summing to 2.2 min.", "r²SCAN single point, 4 runs (16 atoms, spin-polarised, light settings): from 11 s (150 k-points) to 23 s (192 k-points) on 16 vCPUs (AMD EPYC), summing to 62 s.", "r²SCAN relaxation (8 atoms, 360 k-points, 6 steps): 9 s on 16 vCPUs (AMD EPYC).", "r²SCAN single point with band energies (8 atoms, 420 k-points, bands at 342 k-points): 11 s on 16 vCPUs (AMD EPYC).", "r²SCAN single point with density of states (8 atoms, 216 k-points, 1,728-point k-mesh for the density of states): 14 s on 16 vCPUs (AMD EPYC).", "r²SCAN+SOC single point with density of states (8 atoms, 216 k-points, 1,728-point k-mesh for the density of states): 29 s on 16 vCPUs (AMD EPYC).", "Together these used 43 vCPU-minutes."]}}